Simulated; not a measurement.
{"material": "amorphous SiO₂/largely crystalline HfO₂ with an oxide layer of 50% Mo and 50% Tm", "family": "dipole layers between amorphous silica and largely crystalline hafnia", "design": {"dopant": "Mo", "codopant": "Tm", "share": 50}, "added_cations_1e14_per_cm2": {"Mo": 3.63, "Tm": 3.63}, "method": "Learned potentials made this structure. NEP89 quenched the two films, and PET-MAD relaxed them, and then, with every mass set to 25 u, melted the middle of the stack at 5000 K, held it at 3200 K for 4.5 ps, cooled it to 1400 K in 9 ps and then to 100 K, and relaxed it. r²SCAN in our DFT code at 500 eV (PAW, Γ point, dipole correction) then relaxed it for up to 12 steps, towards 0.12 eV/Å. Atoms tagged 0 stayed where the potentials put them, and those tagged 2 moved as one body. The undoped stacks' and crystalline oxides' values were calculated beforehand in our DFT code, with the same PAW files. A threshold shift is the vacuum step of a blank, which is the same stack with a layer of HfO₂, less this stack's. The learned potential is poor for open 4f shells, so it melted Lu in place of Tm, and only the DFT relaxation tells the two apart. There Tm is trivalent, with its 4f electrons held in the core, so their levels are left out of the gap.", "check_against_measurements": "This method missed its check: for six elements, differences between mean shifts were 0.32 V off, where 0.25 was allowed and predicting no change gives 0.44. That supports a large change's direction, and not its size. The other quantities are unchecked. No measured shift was compared for Mo. No measured shift was compared for Tm.", "limits": "There is no silicon channel, gate metal or fixed charge, and the layer was put at the interface by hand. The potentials have no explicit long-range electrostatics. PET-MAD's energies favour large dipoles more than r²SCAN's do, so it probably exaggerates differences between layers. The slab's free faces can set its gap. The melt's height is fixed by an assumed volume for each oxide, which the added thickness mostly repeats.", "note": "This is one small glass. Its step scatters from glass to glass by 0.6 to 1.2 V, depending on the layer, so only the mean of many is a prediction. A state's shares are as our DFT code divides it among the atoms, and another division would give other shares.", "caution": "Some of these results are doubtful; see the notes after them.", "zero_of_the_shifts": "The blank only adds HfO₂ to HfO₂, which should shift nothing, yet its vacuum step lies 0.26 ± 0.05 V from that of the stack with no layer, for an unknown cause. So the zero of these shifts is unsure by about that much, and those from the blank were mostly more negative than the measured ones. This layer's mean shift is negative from the blank and positive from the stack with no layer, so the calculation doesn't show which way it moves a threshold.", "threshold_shift_of_all_cells_V": {"mean": -0.023, "standard_error": 0.073, "cells": 126, "mean_from_the_stack_with_no_layer": 0.239}, "r2SCAN": {"vacuum_step_hafnia_less_silica_eV": -1.533, "slab_gap_eV": 2.824, "highest_filled_state_shares": {"O": 0.96, "Si": 0.0, "Hf": 0.02, "Tm": 0.01, "Mo": 0.01}, "lowest_empty_state_shares": {"O": 0.36, "Si": 0.0, "Hf": 0.06, "Tm": 0.02, "Mo": 0.57}, "threshold_shift_V": -0.292, "largest_force_left_eV_per_angstrom": 0.113, "dopants": {"Mo": {"effective_coordination_number": 4.06, "oxygen_bond_angstrom": 1.787, "share_of_its_oxygens_on_Si": 0.0, "share_of_its_oxygens_on_Hf": 0.53}, "Tm": {"effective_coordination_number": 4.92, "oxygen_bond_angstrom": 2.159, "share_of_its_oxygens_on_Si": 0.11, "share_of_its_oxygens_on_Hf": 0.63}}, "Si_O_Si_bridges": 47, "oxygens_on_one_Si": 2, "O_O_bonds": 0}, "structure_from_the_learned_potentials": {"cell_angstrom": [10.5, 10.5, 30.0], "elements": "O Si O O O O O O Si Si O O O Si O O O Si O O Si O O O Si Si O Si Si Si Si O O O O O O Si Si O Si O Si O O O O O Si Si O O O Si O O O Si O O Si O Si O O Si Si O O O O O Hf O O O Hf O O O O O O O O O Hf O Hf O O O O O O O Hf O O O O O Hf O Hf O O O Hf O Hf Hf Hf O O O Hf O Hf Hf O O O Hf Hf O Hf O Hf O O Hf O O O Hf O Hf Hf Hf O Hf O O O O Tm O O O Mo O Mo Mo O O O O Tm O O O Tm O O O O O Mo Tm", "tags": "11000011000111110101000110110001100010001001010111000100100101010110100021211122221122221212212211122111121222221212111121122122212211111212211111111111111111111111111111", "positions_angstrom": [[8.446, 4.95, 12.523], [0.784, 1.117, 9.274], [7.84, 9.416, 5.695], [8.157, 5.403, 7.485], [1.144, 0.239, 5.942], [3.814, 4.537, 5.683], [6.99, 8.799, 10.257], [6.625, 0.922, 9.795], [5.002, 1.686, 6.218], [2.759, 5.348, 6.645], [5.724, 2.92, 5.472], [2.822, 3.071, 11.494], [4.593, 9.749, 10.116], [6.96, 8.402, 11.836], [4.023, 7.533, 11.525], [0.174, 7.709, 15.957], [7.448, 3.324, 8.993], [9.696, 5.088, 11.536], [1.737, 1.59, 8.064], [3.051, 9.91, 12.294], [8.158, 5.497, 5.857], [0.932, 2.723, 5.744], [3.029, 6.828, 6.064], [9.301, 4.911, 9.933], [9.948, 8.175, 11.712], [9.995, 9.21, 8.748], [9.808, 8.53, 10.16], [1.233, 2.762, 11.595], [6.322, 9.556, 6.261], [4.019, 7.942, 6.68], [8.679, 4.283, 8.535], [5.42, 5.84, 9.971], [10.316, 6.61, 11.803], [1.177, 5.092, 6.544], [6.14, 9.698, 7.879], [0.122, 8.522, 5.699], [1.096, 1.349, 12.443], [4.744, 5.787, 8.542], [5.435, 4.437, 5.926], [9.903, 0.354, 8.797], [5.049, 6.268, 11.482], [5.652, 0.36, 5.601], [0.051, 3.935, 6.322], [8.469, 8.442, 12.412], [9.838, 3.474, 7.717], [5.075, 3.074, 10.147], [8.956, 8.503, 7.735], [1.543, 0.044, 10.256], [1.542, 10.388, 11.878], [6.148, 2.353, 9.157], [4.578, 7.365, 8.116], [5.369, 8.294, 5.848], [9.338, 4.465, 5.368], [4.294, 9.159, 11.606], [8.583, 6.984, 5.457], [2.973, 9.179, 6.589], [0.535, 2.433, 10.158], [1.333, 9.26, 6.546], [5.412, 1.902, 7.763], [0.388, 4.065, 12.046], [9.041, 8.372, 6.113], [5.724, 9.304, 12.45], [1.845, 1.586, 6.444], [1.899, 7.747, 19.56], [5.596, 4.886, 7.488], [4.425, 3.316, 11.641], [6.087, 9.925, 9.468], [3.397, 1.702, 6.035], [0.526, 9.201, 12.357], [3.217, 5.222, 8.228], [0.969, 8.95, 8.103], [6.674, 5.241, 5.228], [6.43, 7.728, 24.346], [1.267, 2.42, 20.954], [10.386, 5.99, 24.719], [10.171, 9.226, 18.218], [8.294, 9.442, 19.111], [9.235, 2.542, 21.105], [2.328, 9.486, 24.767], [5.133, 9.478, 24.716], [2.646, 4.231, 22.943], [10.427, 4.242, 22.756], [4.115, 9.466, 21.126], [8.388, 2.571, 17.12], [2.329, 5.98, 24.76], [7.902, 0.732, 22.955], [6.428, 0.729, 24.343], [7.574, 9.482, 24.772], [0.212, 4.189, 20.698], [10.433, 0.733, 22.759], [6.522, 2.415, 20.381], [10.378, 2.493, 24.71], [2.652, 0.731, 22.951], [1.361, 5.87, 21.009], [5.183, 7.723, 22.758], [7.905, 7.736, 22.962], [2.736, 9.601, 19.544], [4.216, 4.29, 18.858], [3.655, 4.416, 15.963], [5.176, 4.228, 22.75], [2.322, 2.485, 24.761], [4.082, 0.733, 19.177], [5.332, 0.779, 20.7], [9.273, 9.284, 20.953], [2.681, 2.393, 19.429], [10.435, 7.747, 22.767], [7.404, 7.883, 14.948], [7.899, 4.237, 22.95], [3.767, 5.98, 23.233], [7.57, 2.482, 24.761], [9.017, 5.986, 23.246], [1.179, 4.234, 24.339], [2.7, 5.839, 19.433], [5.182, 0.724, 22.755], [1.287, 9.552, 21.031], [5.132, 5.974, 24.711], [5.632, 7.798, 20.518], [7.459, 9.787, 17.211], [0.272, 7.643, 20.742], [5.558, 4.486, 16.952], [5.127, 2.481, 24.708], [5.57, 6.365, 16.862], [4.353, 7.948, 18.994], [1.184, 7.736, 24.349], [1.179, 0.735, 24.344], [4.07, 5.954, 20.982], [3.768, 9.481, 23.238], [7.574, 5.979, 24.77], [9.012, 2.486, 23.236], [6.552, 5.932, 20.73], [10.384, 9.494, 24.73], [3.763, 2.482, 23.232], [4.023, 2.581, 21.059], [5.164, 2.252, 16.111], [2.257, 9.096, 17.437], [8.194, 2.666, 19.201], [5.01, 9.204, 15.801], [6.424, 4.23, 24.338], [0.092, 0.714, 20.656], [9.021, 9.486, 23.25], [2.653, 7.734, 22.954], [5.429, 4.283, 20.514], [9.01, 0.846, 19.251], [9.315, 6.023, 21.129], [0.537, 3.01, 15.883], [7.071, 0.232, 14.568], [6.484, 2.32, 14.312], [2.588, 2.088, 17.366], [7.212, 7.758, 19.118], [1.513, 0.719, 19.205], [3.371, 2.638, 15.895], [10.156, 6.875, 18.796], [6.756, 9.378, 15.625], [9.371, 3.334, 15.779], [6.601, 9.797, 20.342], [2.227, 6.488, 17.457], [6.812, 4.269, 18.631], [8.673, 2.616, 14.319], [8.209, 5.923, 19.28], [6.438, 6.851, 12.172], [9.14, 5.117, 15.678], [4.564, 4.902, 12.152], [3.964, 7.692, 16.954], [9.463, 4.157, 19.115], [6.538, 4.329, 15.167], [5.231, 2.457, 12.711], [2.816, 1.961, 14.451], [1.662, 4.149, 19.183], [0.774, 7.907, 17.519], [7.704, 5.816, 14.228]]}, "structure_after_r2SCAN": {"cell_angstrom": [10.5, 10.5, 30.0], "elements": "O Si O O O O O O Si Si O O O Si O O O Si O O Si O O O Si Si O Si Si Si Si O O O O O O Si Si O Si O Si O O O O O Si Si O O O Si O O O Si O O Si O Si O O Si Si O O O O O Hf O O O Hf O O O O O O O O O Hf O Hf O O O O O O O Hf O O O O O Hf O Hf O O O Hf O Hf Hf Hf O O O Hf O Hf Hf O O O Hf Hf O Hf O Hf O O Hf O O O Hf O Hf Hf Hf O Hf O O O O Tm O O O Mo O Mo Mo O O O O Tm O O O Tm O O O O O Mo Tm", "tags": "11000011000111110101000110110001100010001001010111000100100101010110100021211122221122221212212211122111121222221212111121122122212211111212211111111111111111111111111111", "positions_angstrom": [[8.424, 4.96, 12.487], [0.776, 1.121, 9.267], [7.84, 9.416, 5.695], [8.157, 5.403, 7.485], [1.144, 0.239, 5.942], [3.814, 4.537, 5.683], [6.965, 8.791, 10.248], [6.602, 0.929, 9.807], [5.002, 1.686, 6.218], [2.759, 5.348, 6.645], [5.724, 2.92, 5.472], [2.78, 3.062, 11.438], [4.57, 9.748, 10.103], [6.932, 8.385, 11.821], [3.991, 7.523, 11.515], [-0.036, 7.489, 15.727], [7.448, 3.324, 8.993], [9.683, 5.102, 11.518], [1.737, 1.59, 8.064], [3.024, 9.908, 12.282], [8.158, 5.497, 5.857], [0.932, 2.723, 5.744], [3.029, 6.828, 6.064], [9.302, 4.931, 9.916], [9.925, 8.181, 11.712], [9.995, 9.21, 8.748], [9.794, 8.538, 10.161], [1.192, 2.766, 11.566], [6.322, 9.556, 6.261], [4.019, 7.942, 6.68], [8.679, 4.283, 8.535], [5.424, 5.85, 9.966], [10.302, 6.619, 11.796], [1.177, 5.092, 6.544], [6.14, 9.698, 7.879], [0.122, 8.522, 5.699], [1.029, 1.355, 12.408], [4.744, 5.787, 8.542], [5.435, 4.437, 5.926], [9.903, 0.354, 8.797], [5.02, 6.261, 11.47], [5.652, 0.36, 5.601], [0.051, 3.935, 6.322], [8.438, 8.436, 12.4], [9.838, 3.474, 7.717], [5.048, 3.107, 10.093], [8.956, 8.503, 7.735], [1.535, 0.052, 10.251], [1.514, 10.396, 11.871], [6.143, 2.359, 9.15], [4.578, 7.365, 8.116], [5.369, 8.294, 5.848], [9.338, 4.465, 5.368], [4.261, 9.152, 11.587], [8.583, 6.984, 5.457], [2.973, 9.179, 6.589], [0.497, 2.442, 10.13], [1.333, 9.26, 6.546], [5.412, 1.902, 7.763], [0.368, 4.075, 12.029], [9.041, 8.372, 6.113], [5.692, 9.282, 12.431], [1.845, 1.586, 6.444], [1.697, 7.501, 19.332], [5.596, 4.886, 7.488], [4.378, 3.312, 11.578], [6.069, 9.929, 9.465], [3.397, 1.702, 6.035], [0.503, 9.206, 12.357], [3.217, 5.222, 8.228], [0.969, 8.95, 8.103], [6.674, 5.241, 5.228], [6.237, 7.473, 24.107], [1.085, 2.17, 20.727], [10.194, 5.734, 24.48], [9.941, 8.896, 18.082], [8.072, 9.215, 18.943], [9.042, 2.292, 20.865], [2.136, 9.23, 24.528], [4.94, 9.222, 24.477], [2.454, 3.975, 22.704], [10.235, 3.986, 22.517], [3.911, 9.199, 20.878], [8.362, 2.321, 16.866], [2.136, 5.725, 24.521], [7.71, 0.476, 22.716], [6.236, 0.474, 24.104], [7.382, 9.227, 24.533], [0.037, 3.945, 20.466], [10.241, 0.477, 22.52], [6.331, 2.146, 20.107], [10.186, 2.238, 24.471], [2.46, 0.475, 22.712], [1.177, 5.633, 20.786], [4.991, 7.467, 22.518], [7.713, 7.48, 22.722], [2.528, 9.35, 19.299], [4.06, 4.093, 18.628], [3.466, 4.318, 15.772], [4.983, 3.972, 22.511], [2.13, 2.23, 24.522], [3.892, 0.469, 18.943], [5.136, 0.524, 20.465], [9.068, 9.05, 20.762], [2.488, 2.135, 19.194], [10.243, 7.491, 22.528], [7.339, 7.833, 14.965], [7.707, 3.981, 22.71], [3.574, 5.724, 22.994], [7.377, 2.227, 24.522], [8.825, 5.73, 23.006], [0.986, 3.979, 24.1], [2.518, 5.616, 19.217], [4.989, 0.469, 22.516], [1.09, 9.31, 20.786], [4.939, 5.718, 24.472], [5.427, 7.532, 20.28], [7.051, 9.749, 17.186], [0.063, 7.392, 20.497], [5.379, 4.33, 16.754], [4.935, 2.225, 24.469], [5.428, 6.216, 16.653], [4.144, 7.644, 18.747], [0.992, 7.48, 24.11], [0.987, 0.479, 24.105], [3.885, 5.706, 20.763], [3.576, 9.226, 22.999], [7.382, 5.723, 24.531], [8.82, 2.23, 22.997], [6.363, 5.667, 20.473], [10.192, 9.238, 24.491], [3.57, 2.226, 22.992], [3.838, 2.327, 20.816], [5.007, 2.195, 15.958], [2.046, 8.838, 17.216], [8.027, 2.4, 18.949], [4.782, 9.008, 15.553], [6.232, 3.974, 24.099], [-0.091, 0.469, 20.422], [8.829, 9.23, 23.011], [2.461, 7.478, 22.715], [5.254, 4.024, 20.287], [8.849, 0.593, 19.014], [9.123, 5.774, 20.887], [0.551, 2.913, 15.623], [6.924, 0.137, 14.525], [6.438, 2.23, 14.205], [2.458, 1.851, 17.134], [7.037, 7.515, 18.897], [1.315, 0.481, 18.958], [3.197, 2.53, 15.694], [10.015, 6.527, 18.548], [6.526, 9.282, 15.552], [9.355, 3.172, 15.595], [6.398, 9.523, 20.183], [2.002, 6.235, 17.227], [6.656, 4.008, 18.369], [8.641, 2.539, 14.108], [8.034, 5.664, 19.014], [6.404, 6.839, 12.176], [9.053, 4.943, 15.629], [4.51, 4.892, 12.117], [3.733, 7.436, 16.672], [9.291, 3.884, 18.888], [6.455, 4.224, 15.025], [5.178, 2.418, 12.618], [2.789, 1.813, 14.223], [1.5, 3.904, 18.964], [0.57, 7.63, 17.295], [7.646, 5.768, 14.208]]}, "notes_on_the_results": {"known_limit": "Where our DFT code holds a lanthanide's 4f shell in the core, it uses pslibrary's PAW files with an added f projector. That projector was set by agreement with VASP, so a repeat in VASP isn't wholly independent. "}, "run_times": ["melt and quench of 2 cells with the learned potential PET-MAD, 64 runs (170 atoms): 2,460 to 6,256 s each on 4 vCPUs (AMD EPYC, Intel Xeon).", "r²SCAN relaxation in our DFT code, 127 runs (170 atoms): 142 to 1,276 s each on 16 vCPUs (AMD EPYC, Intel Xeon).", "HSE06 single point in our DFT code, 4 runs (170 atoms): 620 to 1,234 s each on 16 vCPUs (AMD EPYC, Intel Xeon)."]}